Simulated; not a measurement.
{"formula": "Co2SiO4", "space_group": "Pnma", "property": "electric field gradients and quadrupole couplings", "method": {"name": "r²SCAN+U (U = 2.3 eV on Co)", "program": "dft", "known_error": "In our tests on 74 crystals, none a known magnet or with a U, 83 quadrupole couplings lay typically 10% from the measured ones, but small ones can be far off, and in four salts with nearly degenerate d orbitals Fe's Mössbauer splittings were mostly 1.6 to 3 times too large."}, "notes": ["The gradients are for atoms at rest. Vzz is the tensor's principal value of largest size. A coupling is the size of eQVzz/h, for the isotope's tabulated quadrupole moment Q (Stone, IAEA, INDC(NDS)-0833, 2021). A site's number counts its element's sites in the structure's order.", "The gradients are those of the magnetic state, whose order, uneven filling of the orbitals or slight distortion can give a site a gradient or an asymmetry that the structure's symmetry forbids. Where it makes a site's atoms differ, the largest is given. An NQR line leaves out the hyperfine field of that order, which would split it.", "The remaining notes are on the crystal's structure and ground state.", "In our tests on oxides, the gap in r²SCAN with a U missed measured ones by 0.5 eV on average, and was about as often too wide as too narrow.", "r²SCAN+U can choose the wrong magnetic order, or give one to a crystal that really has none."], "caution": "Some of these results are doubtful; see the notes after them.", "values": {"sites": {"Co1": {"Vzz_1e21_V_per_m2": -10.2, "asymmetry": 0.33, "Vzz_axis": "at 35° to its shortest bond (to O)", "isotope": "59Co", "quadrupole_coupling_size_MHz": 104, "highest_NQR_line_MHz": 22.0}, "Co2": {"Vzz_1e21_V_per_m2": 10.1, "asymmetry": 0.44, "Vzz_axis": "at 70° to its shortest bond (to O)", "isotope": "59Co", "quadrupole_coupling_size_MHz": 102, "highest_NQR_line_MHz": 21.5}, "Si": {"Vzz_1e21_V_per_m2": 1.61, "asymmetry": 0.95}, "O1": {"Vzz_1e21_V_per_m2": -2.97, "asymmetry": 0.74, "isotope": "17O", "quadrupole_coupling_size_MHz": 1.84, "highest_NQR_line_MHz": 0.508}, "O2": {"Vzz_1e21_V_per_m2": 4.36, "asymmetry": 0.27, "isotope": "17O", "quadrupole_coupling_size_MHz": 2.7, "highest_NQR_line_MHz": 0.798}, "O3": {"Vzz_1e21_V_per_m2": 3.19, "asymmetry": 0.52, "isotope": "17O", "quadrupole_coupling_size_MHz": 1.97, "highest_NQR_line_MHz": 0.565}}}, "structure": {"cell": {"a": 10.265, "b": 6.027, "c": 4.799}, "sites": [["Co", "4a", 0, 0, 0], ["Co", "4c", 0.2207, 0.25, 0.4899], ["Si", "4c", 0.4039, 0.25, 0.9274], ["O", "4c", 0.0507, 0.25, 0.716], ["O", "4c", 0.408, 0.25, 0.2652], ["O", "8d", 0.165, 0.5343, 0.2806]], "relaxed_in": "r²SCAN+U (U = 2.3 eV on Co)", "starting_structure": "a measured one from the Crystallography Open Database"}, "ground_state": {"method": "r²SCAN+U", "program": "dft", "energy_above_hull_meV_per_atom": 0, "magnetic_order": "antiferromagnetic"}, "notes_on_the_results": {"notes": ["By Löwdin's projections, Co1's d orbitals hold 7.24 electrons, and dxy + dx²−y² − (dxz + dyz)/2 − dz² is −0.31, with z along the axis of Vzz; Co2's d orbitals hold 7.21 electrons, and dxy + dx²−y² − (dxz + dyz)/2 − dz² is +0.31, with z along the axis of Vzz. These counts move charge from anions to cations, so they compare only between sites with like neighbours, and to about 0.03 electron. A positive imbalance makes Vzz more positive, but uneven p orbitals, which aren't counted, often outweigh it.", "Where the asymmetry is near 1, Vzz's sign and axis say little.", "The remaining notes are on the crystal's structure and ground state.", "The electrons with a U may settle in several states, and this is the lowest that a search found in this cell."]}, "run_times": {"this_property": ["r²SCAN+U single point with electric field gradients (28 atoms, 120 k-points, spin-polarised): 55 s on 16 vCPUs (AMD EPYC).", "r²SCAN+U single point (28 atoms, 120 k-points, spin-polarised): 3.3 min on 16 vCPUs (Intel Xeon).", "Together these used 67 vCPU-minutes."]}}